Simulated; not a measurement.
{"formula": "LaZnGe", "space_group": "I4_1md", "property": "magnetic ground state among collinear orders", "method": {"name": "r²SCAN", "program": "dft", "known_error": "On metals with no moment on V to Ni or in an f shell in our tests, it told rightly whether a magnet has a net moment or is an antiferromagnet in 4 of 7, gave moments to 7 of 18 that have no magnetic order, and made weak magnets' moments several times too large. Its competing phases and elements may have used any of our builds. Put on one zero, their energies agreed within 0.13 meV per atom in nine of ten, but about one magnetic run in fifty ended in another state."}, "notes": ["The moments are spins alone, and a site's is that within a sphere whose radius is about 0.4 of its atom's shortest bond."], "caution": "Some of these results are doubtful; see the notes after them.", "values": {"magnetic_order": "antiferromagnetic", "kind_of_order_is_decided_in_this_method": true, "net_moment_μB_per_formula_unit": 0.0, "site_moments_μB": {"La": [0.06, -0.06, 0.03, -0.03]}, "list_of_orders": [{"order": "the ground state's order (spins opposed in half of the La–La pairs at 4.30 Å and half at 4.32 Å)", "energy_meV_per_magnetic_atom": -6.2}, {"order": "spins opposed in half of the La–La pairs at 4.32 Å", "energy_meV_per_magnetic_atom": -3.3}, {"order": "parallel spins", "energy_meV_per_magnetic_atom": 0}]}, "structure": {"cell": {"a": 4.321, "c": 14.852}, "sites": [["La", "4a", 0, 0, 0], ["Zn", "4a", 0, 0, 0.4172], ["Ge", "4a", 0, 0, 0.5833]], "relaxed_in": "r²SCAN", "starting_structure": "a calculated one from the Alexandria database"}, "ground_state": {"method": "r²SCAN", "program": "dft", "energy_above_hull_meV_per_atom": 16}, "notes_on_the_results": {"notes": ["By their coarse meshes of k-points, the list's energies can be several meV off.", "The crystal lies 16 meV per atom above another structure of this formula, one built by analogy with a form of PrZnGe, in space group P6_3/mmc.", "Spins are opposed in half of the La–La pairs at 4.30 Å and in half at 4.32 Å. Each spin is spread over several atoms or lies between them. The spin density's absolute value adds up to 0.26 μB per formula unit, and the moments within atomic spheres, without their signs, to 0.05. The state that counts as parallel spins has a net moment of 0.10 μB per formula unit. DFT often gives a metal weak moments that the real one lacks, so this one's may not be real.", "This is the lowest state found from nine collinear starts. The list's distances and energies, per La, are from rougher runs with fewer k-points, on the structure relaxed from parallel spins. With the full k-points, and relaxed only where that promised a gain, this state lies 5.6 meV per La below parallel spins. Relaxing this order promised next to no gain, so its structure is the one to which the parallel start relaxed. Most of the moment lies outside the spheres of the atoms that count as magnetic, so these energies aren't couplings between those atoms' spins. The list leaves out the starts that lost their opposed spins, or that were compared only on other k-points.", "Another opposed order of its spins, which wasn't relaxed, may lie as low, and would have somewhat different moments and bands."]}}